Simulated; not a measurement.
{"title": "On fluorinated wurtzite ZnO(10-10), with 11.9 F per nm², AlF(CH₃)₂ hands one CH₃ to one Zn atom, and leaves with one of the surface's halogen atoms", "sort": "barrier of a ligand exchange", "process": "A model of a step in thermal atomic layer etching. Materials and reagents are varied systematically, so this pair needn't be a known or workable etch.", "equation": "F* + AlF(CH₃)₂ → CH₃* + AlF₂(CH₃)", "notation": "A star marks what is bound to the surface. Each gas is the one written molecule, though some would condense or form dimers, as those of Al and Ga do strongly.", "surface": "fluorinated wurtzite ZnO(10-10), with 11.9 F per nm². The reacting atom is one of the top Zn atoms, chosen for its bonds to F. It starts with 4 F and 1 O as neighbours, of which no F is terminal. Only paths that hand the ligand to that atom were searched.", "series": [{"series": "On fluorides and fluorinated surfaces, AlF(CH₃)₂ hands one CH₃ to a metal atom, and leaves with one of the surface's halogen atoms", "what_changes": "the surface", "here": "fluorinated wurtzite ZnO(10-10), with 11.9 F per nm²"}, {"series": "On fluorinated wurtzite ZnO(10-10), with 11.9 F per nm², a reagent hands one CH₃ to one Zn atom, and leaves with one of the surface's halogen atoms", "what_changes": "the reagent", "here": "AlF(CH₃)₂"}, {"series": "On fluorinated wurtzite ZnO(10-10), with 11.9 F per nm², a compound of Al hands one CH₃ to one Zn atom, and leaves with one of the surface's halogen atoms", "what_changes": "the ligands that stay", "here": "AlF(CH₃)₂"}], "method": {"slab": "The slab was cut from the bulk crystal, with 4 bilayers, of which the lowest 2 are held. Some of the top layer's O were each exchanged for two F, at places that were sought with the learned potential PET-MAD and ranked in r²SCAN+rVV10. That layer is an oxyfluoride, with about a quarter of the F below the surface. Its back has the same ending, which is held too. For this record DFT relaxed all but the 72 held atoms of the slab's 144 (Zn₆₄O₄₈F₃₂), in a periodic cell of 12.23 by 12.23 Å at 116° (1.34 nm²) that is 30 Å high.", "dft": "Plane-wave PAW DFT, with a cutoff of 570 eV (around which the plane waves fade out), the Γ point alone, Gaussian smearing of 0.02 eV and a dipole correction. Each gas is one molecule in a box, at the same cutoff. Structures were converged on r²SCAN+rVV10's own forces, to 0.03 eV/Å unless a doubt says otherwise, by our optimiser, in which a learned potential only chooses the next point. Each energy is then a single point with a search for lower electronic states, magnetic ones included. The values in HSE06-D3(BJ), rev-vdW-DF2 and RPBE are such single points on r²SCAN+rVV10's structures, and not those methods' own minima or saddles. RPBE has no dispersion term, so can put a state that dispersion binds, as it does a large adsorbed molecule, far too high. The values on a finer k-mesh are single points on the same structures.", "search": "Paths were searched with the potential PET-MAD (PET-MAD-S 1.6, learned from r²SCAN without spin), with D3(BJ) added. From 32 choices of reacting atoms it relaxed 202 poses with the bonds half made, tried to climb from 41 of them to saddles, and drove the bonds from 20 other starts, and found 19 paths, repeats included. The choices were of these sorts: Al goes to a bridging F of the same Zn atom; Al goes to a bridging F that isn't bonded to that Zn atom. 6 of the lowest paths were then tried in DFT. The record gives one that runs downhill from the gas if there is one, and otherwise the lowest, preferring those without side reactions. Each saddle has a negative curvature in DFT, and was followed down on both sides. A lower path, or another reaction altogether, may exist. Any barrier between the gas and the path's start wasn't searched for in DFT. Where a path's products lie above its saddle, it was ranked mostly by their energy in the potential. The potential also searched for deeper bound states, from about 30 starts in which the ligand had already passed.", "zero_point_terms": "They are harmonic, from the vibrations of 17 atoms at and around the reacting bonds, with all the others held.", "warnings": "The optimiser's points go through the program's interface for dynamics, which can warn of a trajectory's energy whenever the search jumps to an unrelated structure. A real change of electronic state at a given structure shows against its single point, and is then listed as a doubt."}, "known_errors": ["This sort missed our check against the temperatures at which chlorosilanes begin to exchange Cl for F on fluoride powders, which tests only an order. Over 14 cases, the path's highest point over the free reagent in r²SCAN+rVV10 put 16 of 22 like pairs (73%) in the measured order, where the mark was 75% and chance gives 50%. No other reagent or sort of surface was tested. Si(CH₃)₄, which doesn't react, lay above SiCl₄ on 5 of the 5 fluorides that have both values, where the mark was 5 of 6. No single step's measured barrier was found.", "A search with twice the effort and another seed led DFT to a highest saddle or a product over 0.1 eV lower in 8 of 28 repeated cases (by up to 1.19 eV), and to another sort of outcome in 3. On bare oxides alone, it found a lower one in 4 of 7. A finer k-mesh changed 14 cases' energies by 0.003 eV on average (0.4% of their mean size), and by at most 0.01.", "Molecules and crystals passed our check of the changes between like cases, against measured or tabulated enthalpies, which include the vibrations that these energies lack. r²SCAN+rVV10's mean errors, with their shares of the enthalpies' mean size, were 0.17 eV (5%) for 19 sublimations of halides, 0.10 eV (9%) for 13 gaseous dimers and adducts, 0.31 eV (33%) for 9 gas reactions that each exchange two to four F for Cl (half of it from InF₃ alone) and 0.33 eV (35%) for 4 reactions that form gaseous acetylacetonates. In the first two groups its values mostly lie above the enthalpies. On r²SCAN+rVV10's structures the four shares were 4, 8, 50 and 52% in HSE06-D3(BJ); 11, 10, 39 and 46% in rev-vdW-DF2; 43, 42, 41 and 53% in RPBE; 4, 5, 35 and 24% in ωB97M-V.", "Energies are electronic ones, extrapolated to no smearing, with no zero-point, thermal or entropy terms and no spin–orbit coupling. They hold for this slab and coverage, and the slab's size wasn't varied for this case."], "doubts": ["Some of these results are doubtful; see the notes after them."], "reacting_bonds": {"site_and_mechanism": "Al goes to a bridging F of the same Zn atom", "bonds_to_form": ["C151–Zn131", "Al145–F144"], "bonds_to_break": ["Al145–C151"], "bonds_free_to_break_or_stay": ["F144–Zn131"]}, "outcome": "One saddle was found on the path. This path's largest rise is from the path's end to the products apart. Off this path, a larger rise is the leaving molecule's desorption (with any later settling of the surface), after the exchange, from the most strongly bound state that a separate search found.", "values": [{"quantity": "barrier", "definition": "The energy of the saddle less that of the adsorbed complex. The path itself starts 0.03 eV above the latter, and no barrier between those two was calculated.", "eV": {"r²SCAN+rVV10": 0.51, "HSE06-D3(BJ)": 0.64, "rev-vdW-DF2": 0.57, "RPBE": 0.87, "r²SCAN+rVV10 on a finer k-mesh": 0.51}, "agreement": "The slab's 3 methods with dispersion span 0.13 eV, or 25% of r²SCAN+rVV10's value.", "zero_point_term_to_add_eV": {"r²SCAN+rVV10": 0.0}}, {"quantity": "saddle's energy from the gas", "definition": "The energy of the saddle less that of the reactants apart. It's negative where the saddle lies below the gas's level.", "eV": {"r²SCAN+rVV10": -1.34, "HSE06-D3(BJ)": -1.05, "rev-vdW-DF2": -0.87, "RPBE": 0.38, "r²SCAN+rVV10 on a finer k-mesh": -1.34}, "agreement": "The slab's 3 methods with dispersion agree on the sign, and span 0.47 eV, or 35% of r²SCAN+rVV10's value. RPBE, without dispersion, has the opposite sign to r²SCAN+rVV10.", "zero_point_term_to_add_eV": {"r²SCAN+rVV10": 0.05}}, {"quantity": "reverse barrier", "definition": "The energy of the saddle less that of the path's end.", "eV": {"r²SCAN+rVV10": 0.97, "HSE06-D3(BJ)": 1.0, "rev-vdW-DF2": 1.03, "RPBE": 1.17, "r²SCAN+rVV10 on a finer k-mesh": 0.96}, "agreement": "The slab's 3 methods with dispersion span 0.06 eV, or 6% of r²SCAN+rVV10's value.", "zero_point_term_to_add_eV": {"r²SCAN+rVV10": -0.01}}, {"quantity": "largest rise", "definition": "Each method's own largest rise from one state to a later one, between the reactants and the products, among the path's states that it calculated. In r²SCAN+rVV10 it's from the path's end to the products apart.", "eV": {"r²SCAN+rVV10": 1.91, "HSE06-D3(BJ)": 1.63, "rev-vdW-DF2": 1.4, "RPBE": 0.87, "r²SCAN+rVV10 on a finer k-mesh": 1.91}, "agreement": "The slab's 3 methods with dispersion span 0.51 eV, or 27% of r²SCAN+rVV10's value.", "zero_point_term_to_add_eV": {"r²SCAN+rVV10": -0.06}}, {"quantity": "adsorption energy", "definition": "The energy of the adsorbed complex less that of the reactants apart. It's negative where the gas binds. That state is a chemically bound adduct, with Al145–F144 formed. Only places near the reacting sites were searched.", "eV": {"r²SCAN+rVV10": -1.85, "HSE06-D3(BJ)": -1.69, "rev-vdW-DF2": -1.44, "RPBE": -0.49, "r²SCAN+rVV10 on a finer k-mesh": -1.85}, "agreement": "The slab's 3 methods with dispersion agree on the sign, and span 0.41 eV, or 22% of r²SCAN+rVV10's value. RPBE, without dispersion, has the same sign as r²SCAN+rVV10.", "zero_point_term_to_add_eV": {"r²SCAN+rVV10": 0.05}}, {"quantity": "reaction energy", "definition": "The energy of the products apart less that of the reactants apart. It's negative where the step releases energy. The surface after was relaxed from this path's end, and may not be in its lowest form.", "eV": {"r²SCAN+rVV10": -0.41, "HSE06-D3(BJ)": -0.41, "rev-vdW-DF2": -0.5, "RPBE": -0.41, "r²SCAN+rVV10 on a finer k-mesh": -0.39}, "agreement": "The slab's 3 methods with dispersion agree on the sign, and span 0.09 eV, or 22% of r²SCAN+rVV10's value. RPBE, without dispersion, has the same sign as r²SCAN+rVV10.", "zero_point_term_to_add_eV": {"r²SCAN+rVV10": 0.0}}, {"quantity": "reaction energy before anything leaves", "definition": "The energy of the path's end less that of the reactants apart.", "eV": {"r²SCAN+rVV10": -2.31, "HSE06-D3(BJ)": -2.05, "rev-vdW-DF2": -1.9, "RPBE": -0.79, "r²SCAN+rVV10 on a finer k-mesh": -2.3}, "agreement": "The slab's 3 methods with dispersion agree on the sign, and span 0.41 eV, or 18% of r²SCAN+rVV10's value. RPBE, without dispersion, has the same sign as r²SCAN+rVV10.", "zero_point_term_to_add_eV": {"r²SCAN+rVV10": 0.06}}, {"quantity": "desorption energy of what leaves", "definition": "The energy of the products apart less that of the path's end. It includes the surface's relaxation afterwards, and no barrier to it was searched for.", "eV": {"r²SCAN+rVV10": 1.91, "HSE06-D3(BJ)": 1.63, "rev-vdW-DF2": 1.4, "RPBE": 0.38, "r²SCAN+rVV10 on a finer k-mesh": 1.91}, "agreement": "The slab's 3 methods with dispersion agree on the sign, and span 0.51 eV, or 27% of r²SCAN+rVV10's value. RPBE, without dispersion, has the same sign as r²SCAN+rVV10.", "zero_point_term_to_add_eV": {"r²SCAN+rVV10": -0.06}}, {"quantity": "reaction energy once the surface has settled", "definition": "The same equation's energy, with the surface after in the lowest form that a separate search found for the ligand on that atom. It was relaxed by DFT, at a cutoff of 570 eV throughout, and no path to it was calculated. This record's doubts don't cover that form. In that form the metal atom has moved by 4.5 Å, and the value includes that. In that form, 1 of the surface's own O has changed site. That state's energy includes this, on which the methods can differ much.", "eV": {"r²SCAN+rVV10": -0.75, "rev-vdW-DF2": -0.82, "RPBE": -0.79, "HSE06-D3(BJ)": -0.67}, "agreement": "The slab's 3 methods with dispersion agree on the sign, and span 0.15 eV, or 20% of r²SCAN+rVV10's value. RPBE, without dispersion, has the same sign as r²SCAN+rVV10."}, {"quantity": "energy of the deepest bound state that a separate search found", "definition": "From the reactants apart. The potential proposed it, and DFT relaxed it. The way into it wasn't calculated. In it the exchange is done, and the molecule that is to leave is still adsorbed. It has the bonds O127–Al145 1.83, Zn131–F146 2.31, Zn133–C151 1.93, Zn136–F144 2.01, F144–Al145 1.72, Al145–F146 1.75 and Al145–C147 1.92 Å. Zn133 has moved 1.2 Å.", "eV": {"r²SCAN+rVV10": -2.79, "HSE06-D3(BJ)": -2.45, "rev-vdW-DF2": -2.26, "RPBE": -0.96, "r²SCAN+rVV10 on a finer k-mesh": -2.78}, "agreement": "The slab's 3 methods with dispersion agree on the sign, and span 0.53 eV, or 19% of r²SCAN+rVV10's value. RPBE, without dispersion, has the same sign as r²SCAN+rVV10."}, {"quantity": "rise from that state", "definition": "The energy of the leaving gas and the surface after the step, less that state's. It is the leaving molecule's desorption (with any later settling of the surface), after the exchange, from the most strongly bound state that a separate search found. It matters only if the molecule reaches that state. The other values count from the path's own states.", "eV": {"r²SCAN+rVV10": 2.39, "HSE06-D3(BJ)": 2.04, "rev-vdW-DF2": 1.76, "RPBE": 0.54, "r²SCAN+rVV10 on a finer k-mesh": 2.39}, "agreement": "The slab's 3 methods with dispersion span 0.63 eV, or 26% of r²SCAN+rVV10's value."}], "rate_constants": {"about": "log₁₀ of rates in s⁻¹ over one saddle at one site, by harmonic transition-state theory. Each takes its method's energies, and r²SCAN+rVV10's quantum vibrations of the atoms that the zero-point terms cover, with those under 50 cm⁻¹ raised to that. The spread is that of the methods with dispersion. It isn't the whole error, since tunnelling, other paths, anharmonic motion and the other atoms' entropy are left out. None is given where a barrier is too low for the theory, or from a molecule that the method binds by under 3kT. They haven't been checked against measurements, and aren't rates of growth or etching.", "tables": [{"of": "From the adsorbed complex over the saddle. The molecule can desorb instead, so this doesn't rank gases by how readily they react. The products lie above this saddle, so the whole step can be far slower.", "rates": [{"celsius": 150, "log10_per_second": {"r²SCAN+rVV10": 6.1, "HSE06-D3(BJ)": 4.5, "rev-vdW-DF2": 5.4, "RPBE": 1.7}, "spread_in_decades": 1.6}, {"celsius": 250, "log10_per_second": {"r²SCAN+rVV10": 7.3, "HSE06-D3(BJ)": 5.9, "rev-vdW-DF2": 6.7, "RPBE": 3.7}, "spread_in_decades": 1.4}, {"celsius": 350, "log10_per_second": {"r²SCAN+rVV10": 8.0, "HSE06-D3(BJ)": 6.9, "rev-vdW-DF2": 7.6, "RPBE": 5.1}, "spread_in_decades": 1.1}]}, {"of": "Backwards from the path's end over the saddle. The molecule can desorb instead, so this doesn't rank gases by how readily they react.", "rates": [{"celsius": 150, "log10_per_second": {"r²SCAN+rVV10": 0.9, "HSE06-D3(BJ)": 0.6, "rev-vdW-DF2": 0.2, "RPBE": -1.5}, "spread_in_decades": 0.7}, {"celsius": 250, "log10_per_second": {"r²SCAN+rVV10": 3.1, "HSE06-D3(BJ)": 2.8, "rev-vdW-DF2": 2.5, "RPBE": 1.1}, "spread_in_decades": 0.6}, {"celsius": 350, "log10_per_second": {"r²SCAN+rVV10": 4.6, "HSE06-D3(BJ)": 4.4, "rev-vdW-DF2": 4.1, "RPBE": 2.9}, "spread_in_decades": 0.5}]}]}, "notes": ["The bond Al145–F144 is already made at the path's start, so the reagent is chemically bound there, and any barrier to that bond's forming is unknown."], "states": {"about": "All of these are r²SCAN+rVV10's, unless a key names another method. An atom's number is its place in the cell, and a bonded neighbour is any atom within about 1.3 times the sum of the covalent radii, which at a saddle can be a mere contact. Energies count from the surface before the step, with any arriving gas far away. An imaginary wavenumber is from DFT's curvature along a direction that the optimiser's model gave, so its size is a lower limit. Stiff vibrations are the harmonic ones above 1300 cm⁻¹, of the atoms around the reacting bonds alone. A slab's gap and edges are those of the whole thin slab at its k-points, surface states and underside included, so they aren't the material's own. Where a molecule has no bound empty level, its LUMO is a state of its box. The dipole is the whole cell's, and is positive where its positive end is on top.", "in_order": [{"state": "the surface before the step", "is": "a minimum", "lengths_Å": {"F144–Zn131": 1.94}, "bonded_neighbours_Å": {"Zn131": "F139 1.92, F144 1.94, F122 2.08, F107 2.23, O117 2.01", "F144": "Zn131 1.94, Zn133 1.94"}, "bader_charges_e": {"Zn131": 1.46, "F144": -0.74}, "gap_eV": {"r²SCAN+rVV10": 1.79, "HSE06-D3(BJ)": 3.08}, "band_edges_from_the_vacuum_eV": {"r²SCAN+rVV10": {"highest_filled": -7.93, "lowest_empty": -6.14}, "HSE06-D3(BJ)": {"highest_filled": -8.88, "lowest_empty": -5.8}}, "dipole_e_Å": -0.04}, {"state": "the arriving gas", "is": "a molecule of AlC₂H₆F", "lengths_Å": {"Al145–C151": 1.94}, "bonded_neighbours_Å": {"Al145": "F146 1.66, C147 1.94, C151 1.94", "C151": "H154 1.09, H152 1.09, H153 1.09, Al145 1.94"}, "bader_charges_e": {"Al145": 2.41, "C151": -0.77}, "homo_lumo_gap_eV": {"r²SCAN+rVV10": 6.17, "HSE06-D3(BJ)": 6.67}}, {"state": "the adsorbed complex", "is": "a minimum off the path, the lowest that was found with the gas whole, which may lie at another site", "energy_eV": -1.85, "lengths_Å": {"Al145–C151": 1.94, "Al145–F144": 1.79, "F146–Zn133": 2.04}, "bonded_neighbours_Å": {"Zn133": "O125 1.89, O117 2.02, F138 1.94, F146 2.04", "F144": "Al145 1.79, Zn131 2.06", "Al145": "F144 1.79, F146 1.84, C151 1.94, C147 1.94", "F146": "Al145 1.84, Zn133 2.04, Zn131 2.29", "C151": "H154 1.09, H152 1.09, H153 1.09, Al145 1.94"}, "bader_charges_e": {"Zn133": 1.4, "F144": -0.86, "Al145": 2.46, "F146": -0.85, "C151": -0.75, "sum over the atoms from the gas": 0.09}, "gap_eV": {"r²SCAN+rVV10": 0.8, "HSE06-D3(BJ)": 1.75}, "dipole_e_Å": 0.03, "other_bonds_since_the_reactants": "Zn131–F146 and Zn133–F146 formed, and Zn133–F144 parted"}, {"state": "the path's start", "is": "a minimum", "energy_eV": -1.82, "lengths_Å": {"C151–Zn131": 2.22, "Al145–F144": 1.74, "Al145–C151": 2.07, "F144–Zn131": 2.19}, "other_bonds_since_the_reactants": "Zn133–F146 formed, and Zn133–F144 parted"}, {"state": "the saddle", "is": "a saddle", "energy_eV": -1.34, "lengths_Å": {"C151–Zn131": 2.07, "Al145–F144": 1.71, "Al145–C151": 2.41, "F144–Zn131": 2.22}, "angles_deg": {"Al145–C151–Zn131": 80, "F144–Zn131–C151": 89, "C151–Al145–F144": 92, "Zn131–F144–Al145": 93}, "imaginary_wavenumber_per_cm": 181, "bonded_neighbours_Å": {"Zn131": "F139 1.98, F122 2.15, F144 2.22, C151 2.07, O117 2.10", "F144": "Al145 1.71, Zn131 2.22", "Al145": "F144 1.71, F146 1.71, C147 1.92, C151 2.41", "C151": "H154 1.10, H153 1.10, H152 1.10, Zn131 2.07, Al145 2.41"}, "bader_charges_e": {"Zn131": 1.32, "F144": -0.89, "Al145": 2.51, "C151": -0.57}, "gap_eV": {"r²SCAN+rVV10": 1.78, "HSE06-D3(BJ)": 2.9}, "dipole_e_Å": 0.51, "other_bonds_since_the_reactants": "Zn133–F146 formed, and Zn133–F144 parted"}, {"state": "the path's end", "is": "a minimum", "energy_eV": -2.31, "lengths_Å": {"C151–Zn131": 2.08, "Al145–F144": 1.73, "Al145–C151": 3.6, "F144–Zn131": 2.14}, "bonded_neighbours_Å": {"Zn131": "F139 1.95, F144 2.14, F122 2.27, O117 2.08, C151 2.08", "F144": "Al145 1.73, Zn131 2.14", "Al145": "F146 1.71, F144 1.73, F143 1.77, C147 1.92", "C151": "H153 1.09, H152 1.10, H154 1.10, Zn131 2.08, Zn133 2.20"}, "bader_charges_e": {"Zn131": 1.31, "F144": -0.87, "Al145": 2.54, "C151": -0.47}, "gap_eV": {"r²SCAN+rVV10": 1.57, "HSE06-D3(BJ)": 2.58}, "dipole_e_Å": 0.41, "other_bonds_since_the_reactants": "F108–Zn134, Zn133–C151 and F143–Al145 formed, and F107–Zn131, Zn133–F144 and Zn134–F143 parted"}, {"state": "the surface after the step", "is": "a minimum", "lengths_Å": {"C151–Zn131": 2.11}, "stiff_vibrations_per_cm": [1428, 1446, 2958, 3027, 3109], "bonded_neighbours_Å": {"Zn131": "F139 1.95, F122 2.09, O117 2.03, C151 2.11", "C151": "H153 1.09, H152 1.10, H154 1.10, Zn131 2.11, Zn133 2.15"}, "bader_charges_e": {"Zn131": 1.31, "C151": -0.52}, "gap_eV": {"r²SCAN+rVV10": 1.7, "HSE06-D3(BJ)": 2.79}, "band_edges_from_the_vacuum_eV": {"r²SCAN+rVV10": {"highest_filled": -7.32, "lowest_empty": -5.62}, "HSE06-D3(BJ)": {"highest_filled": -8.09, "lowest_empty": -5.3}}, "dipole_e_Å": 0.34, "other_bonds_since_the_reactants": "Zn133–C151 formed"}, {"state": "the leaving gas", "is": "a molecule of AlCH₃F₂", "lengths_Å": {"Al145–F144": 1.64}, "stiff_vibrations_per_cm": [1443, 1446, 3031, 3102, 3126], "bonded_neighbours_Å": {"F144": "Al145 1.64", "Al145": "F146 1.64, F144 1.64, C147 1.92"}, "bader_charges_e": {"F144": -0.88, "Al145": 2.49}, "homo_lumo_gap_eV": {"r²SCAN+rVV10": 7.11, "HSE06-D3(BJ)": 7.7}}]}, "structures": {"about": "Positions in Å of the reacting groups and the atoms that hold them, with the vacuum along +z. The minima and saddles are r²SCAN+rVV10's. The slab is periodic in its plane, so two bonded atoms may be printed a cell apart.", "the path's start": "F107 -1.06 4.85 15.83; O117 0.66 7.15 16.35; F122 1.87 4.48 16.81; Zn131 0.23 5.58 17.54; Zn133 1.99 8.25 17.45; F139 -1.02 4.23 18.24; F143 -3.43 9.43 18.82; F144 -1.20 6.98 18.43; Al145 -0.07 7.11 19.75; F146 0.90 8.39 19.14; C147 -0.87 7.29 21.49; H148 -0.14 7.53 22.27; H149 -1.62 8.09 21.49; H150 -1.37 6.37 21.80; C151 1.34 5.63 19.46; H152 1.52 5.85 20.52; H153 1.21 4.55 19.47; H154 2.31 5.86 19.01", "the saddle": "F107 -1.03 4.80 15.88; O117 0.60 7.16 16.32; F122 1.87 4.49 16.90; Zn131 0.22 5.62 17.69; Zn133 1.88 8.14 17.51; F139 -0.82 4.05 18.31; F143 -2.71 9.03 18.69; F144 -1.65 6.62 18.32; Al145 -0.87 7.60 19.47; F146 0.20 8.70 18.72; C147 -1.44 7.77 21.30; H148 -0.65 8.15 21.94; H149 -2.29 8.45 21.38; H150 -1.75 6.81 21.71; C151 1.07 6.17 19.50; H152 0.63 6.42 20.47; H153 1.37 5.13 19.67; H154 2.01 6.74 19.47", "the path's end": "F107 -1.12 4.60 15.87; O117 0.60 7.13 16.36; F122 1.95 4.43 16.87; Zn131 0.36 5.71 17.86; Zn133 1.93 7.81 17.86; F139 -0.59 4.06 18.30; F143 -2.74 8.94 18.73; F144 -1.42 6.60 18.64; Al145 -1.41 8.09 19.52; F146 0.06 8.72 18.91; C147 -1.63 8.02 21.43; H148 -0.78 7.53 21.92; H149 -1.72 9.01 21.86; H150 -2.53 7.46 21.70; C151 1.68 6.25 19.39; H152 0.92 5.97 20.14; H153 2.45 5.48 19.38; H154 2.14 7.13 19.85", "the deeper bound state": "F107 -1.32 4.46 15.93; O117 0.36 6.88 16.22; F122 1.95 4.48 16.86; O127 -4.32 4.64 17.21; Zn131 0.03 5.47 17.38; Zn133 2.79 7.41 18.38; Zn136 -1.22 2.29 17.90; F139 -0.20 3.96 18.43; F144 -2.79 3.16 18.81; Al145 -3.44 4.75 18.81; F146 -2.11 5.72 18.24; C147 -4.25 5.25 20.49; H148 -5.28 4.92 20.56; H149 -3.70 4.78 21.31; H150 -4.23 6.33 20.64; C151 1.30 6.82 19.45; H152 1.16 5.73 19.48; H153 1.48 7.11 20.49; H154 0.38 7.32 19.15"}, "notes_on_the_results": {"doubts": ["This path leaves the surface 0.34 eV above its lowest form, so its reaction energy, and any rise to its products, overstate what the exchange has to cost once the metal atom can move."]}, "run_times": ["search for a molecule's low forms with the learned potential OrbMol-v2, 2 runs (7 to 10 atoms): 15 to 18 s each on 8 vCPUs (AMD EPYC).", "search for the step's paths with the learned potential PET-MAD and D3(BJ) (154 atoms): 7,921 s on 16 vCPUs (AMD EPYC).", "r²SCAN+rVV10 relaxation, with the learned potential PET-MAD choosing the steps, 14 runs (144 to 154 atoms): 44 to 362 s each on 16 vCPUs (AMD EPYC, AMD EPYC 9755, Intel Xeon).", "r²SCAN+rVV10 single point, with a search for lower electronic states, 21 runs (144 to 154 atoms): 84 to 320 s each on 16 vCPUs (AMD EPYC, AMD EPYC 9755, Intel Xeon, Intel Xeon 6975P-C).", "r²SCAN+rVV10 relaxation of a molecule in the DFT code, with the learned potential PET-MAD choosing the steps, 3 runs (7 to 10 atoms): 31 to 71 s each on 8 vCPUs (Intel Xeon).", "r²SCAN+rVV10 single point of a molecule in the DFT code, with a search for lower electronic states, 9 runs (7 to 10 atoms): 38 to 68 s each on 8 vCPUs (AMD EPYC, AMD EPYC 9755, Intel Xeon).", "r²SCAN+rVV10 search for saddles and their ends in the DFT code, with the learned potential PET-MAD choosing the steps (154 atoms): 2,102 s on 16 vCPUs (Intel Xeon).", "rev-vdW-DF2 single point of a molecule in the DFT code, with a search for lower electronic states, 4 runs (7 to 10 atoms): 22 to 57 s each on 8 vCPUs (AMD EPYC, AMD EPYC 9755, Intel Xeon).", "RPBE single point of a molecule in the DFT code, with a search for lower electronic states, 4 runs (7 to 10 atoms): 12 to 31 s each on 8 vCPUs (AMD EPYC, Intel Xeon).", "HSE06-D3(BJ) single point of a molecule in the DFT code, with a search for lower electronic states, 4 runs (7 to 10 atoms): 29 to 34 s each on 8 vCPUs (AMD EPYC, AMD EPYC 9755, Intel Xeon).", "rev-vdW-DF2 single point, with a search for lower electronic states, 4 runs (144 to 154 atoms): 48 to 144 s each on 16 vCPUs (AMD EPYC, Intel Xeon).", "RPBE single point, with a search for lower electronic states, 4 runs (144 to 154 atoms): 33 to 101 s each on 16 vCPUs (AMD EPYC, Intel Xeon).", "HSE06-D3(BJ) single point, with a search for lower electronic states, 3 runs (144 to 154 atoms): 15 to 26 s each on one H100.", "rev-vdW-DF2 single points on 4 structures in the DFT code, with a search for lower electronic states (154 atoms): 562 s on 16 vCPUs (Intel Xeon).", "RPBE single points on 4 structures in the DFT code, with a search for lower electronic states (154 atoms): 998 s on 16 vCPUs (Intel Xeon).", "HSE06-D3(BJ) single points on 4 structures in the DFT code, with a search for lower electronic states (154 atoms): 94 s on one H100.", "r²SCAN+rVV10 single points on 4 structures in the DFT code, with a search for lower electronic states (154 atoms): 1,575 s on 16 vCPUs (Intel Xeon).", "r²SCAN+rVV10 force constants by finite differences in the DFT code, 5 runs (144 to 154 atoms): 546 to 2,600 s each on 16 vCPUs (AMD EPYC, Intel Xeon).", "r²SCAN+rVV10 force constants by finite differences in the DFT code, 2 runs (7 to 10 atoms): 230 to 361 s each on 8 vCPUs (AMD EPYC 9755, Intel Xeon).", "search for bound states with the learned potential PET-MAD and D3(BJ) (154 atoms): 397 s on 16 vCPUs (Intel Xeon).", "ωB97M-V single point, with a search for lower electronic states (154 atoms): 36 s on one H100.", "search for low forms with the learned potential PET-MAD and D3(BJ), 4 runs (141 to 147 atoms): 1,595 to 4,819 s each on 16 vCPUs (AMD EPYC).", "search for low forms with the learned potential PET-MAD and D3(BJ) (144 atoms): 1,918 s on 32 vCPUs (AMD EPYC).", "HSE06-D3(BJ) single point, with a search for lower electronic states (144 atoms): 15 s on one H200.", "ωB97M-V single point, with a search for lower electronic states (144 atoms): 29 s on one H200.", "r²SCAN+rVV10 relaxation of a molecule in the DFT code, with the learned potential OrbMol-v2 choosing the steps, 2 runs (7 to 10 atoms): 18 to 28 s each on 16 vCPUs (AMD EPYC).", "a run of the DFT code that needed more memory (10 atoms): 49 s on 8 vCPUs (AMD EPYC).", "ωB97M-V single point of a molecule in the DFT code, with a search for lower electronic states (10 atoms): 19 s on one H200.", "ωB97M-V single point of a molecule in the DFT code, with a search for lower electronic states (7 atoms): 83 s on 8 vCPUs (AMD EPYC)."]}